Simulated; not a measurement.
{"formula": "SrPt5Ge2", "space_group": "Immm", "property": "Bader charges", "method": {"name": "r²SCAN, with Bader's analysis of the density", "program": "our DFT code", "known_error": "In our tests on over 100 crystals, our DFT code's and VASP's mean charges of an element differed by 0.01 e in the median, and by about 0.3 e at most, in perchlorates, where our DFT code's match a calculation with all the electrons."}, "notes": ["Sites are numbered by element in the order of the structure's list, and are given only where an element's atoms differ by 0.05 e or more.", "A Bader charge is not an oxidation state: in a salt it's usually smaller, and in an alloy it also counts how the atoms share the space.", "Our own script averages the atoms' charges, and gives any maximum of the density on a bond between two like atoms of a non-metal or metalloid to those atoms.", "Electrons between the atoms, as in an electride, count as an atom's unless the density has a maximum there.", "The values leave out spin–orbit coupling."], "values": {"mean_charges_e": {"Sr": 1.44, "Pt": -0.53, "Ge": 0.6}, "charges_of_unlike_sites_e": {"Pt1": -0.42, "Pt2": -0.55}, "mean_basin_volumes_Å3": {"Sr": 17.1, "Pt": 19.8, "Ge": 12.9}}, "structure": {"cell": {"a": 3.992, "b": 7.198, "c": 9.881}, "sites": [["Sr", "2a", 0, 0, 0], ["Pt", "2d", 0.5, 0, 0.5], ["Pt", "8l", 0, 0.1948, 0.3524], ["Ge", "4j", 0.5, 0, 0.2514]], "relaxed_in": "r²SCAN", "starting_structure": "a calculated one from the Alexandria database"}, "ground_state": {"method": "r²SCAN", "program": "our DFT code", "energy_above_hull_meV_per_atom": 6, "magnetic_order": "none"}, "run_times": {"this_property": ["Our DFT code, r²SCAN single point with Bader charges (8 atoms, 640 k-points): 26 s on 4 vCPUs (AMD EPYC)."]}}